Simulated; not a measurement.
{"formula": "Mg3Pd12In", "space_group": "P4/mmm", "property": "plasma frequency and Fermi velocity", "method": {"name": "r²SCAN", "program": "The DFT code and BoltzTraP2 26.3.1", "known_error": "In our tests on 28 metals, its plasma frequencies missed the measured ones by 13% in the median and were mostly too high, most of all in the magnets Fe and FeSn, at 1.7 and 2.6 times the measured."}, "notes": ["The sums over the Fermi surface are at 300 K, without spin–orbit coupling. The plasma frequency is Drude's, unscreened. All electrons are taken to have one mean free path λ, which isn't calculated. Correlations that make electrons heavier are left out."], "caution": "Some of these results are doubtful; see the notes after them.", "structure": {"cell": {"a": 3.943, "c": 15.836}, "sites": [["Mg", "1a", 0, 0, 0], ["Mg", "2g", 0, 0, 0.2482], ["Pd", "1c", 0.5, 0.5, 0], ["Pd", "1d", 0.5, 0.5, 0.5], ["Pd", "2h", 0.5, 0.5, 0.2465], ["Pd", "4i", 0, 0.5, 0.1235], ["Pd", "4i", 0, 0.5, 0.3716], ["In", "1b", 0, 0, 0.5]], "relaxed_in": "r²SCAN", "starting_structure": "a calculated one from the Alexandria database"}, "values": {"plasma_frequency_eV": 4.45, "rms_fermi_velocity_1e5_m_per_s": 3.78, "resistivity_times_mean_free_path_1e-16_ohm_m2": 11.7, "lowest_plasma_frequency_eV": 3.95, "highest_plasma_frequency_eV": 4.69, "resistivity_times_mean_free_path_along_best_axis_1e-16_ohm_m2": 10.6, "resistivity_times_mean_free_path_along_worst_axis_1e-16_ohm_m2": 14.8}, "ground_state": {"method": "r²SCAN", "program": "dft", "energy_above_hull_meV_per_atom": 17, "magnetic_order": "none"}, "notes_on_the_results": {"notes": ["The plasma frequency is 4.69 eV in the ab plane and 3.95 along c, with a root mean square of 4.45. On their own k-mesh, these sums have 0.82 states per eV and atom at the Fermi level.", "The resistivity times λ is 10.6 × 10⁻¹⁶ Ω m² in the ab plane and 14.8 along c, with a harmonic mean of 11.7.", "A check of the slopes at some points suggests that the interpolation makes the plasma frequency about 5% too low."]}, "run_times": {"this_property": ["r²SCAN single point with band energies, 35 runs (16 atoms, 196 k-points): from 8 s (bands at 44 k-points) to 93 s (bands at 626 k-points) on 16 vCPUs, summing to 24 min.", "BoltzTraP2, band interpolation and Boltzmann transport, 5 runs (16 atoms, 13 bands): from 6 s (44 irreducible k-points) to 19 s (1,356 irreducible k-points) on 4 vCPUs (AMD EPYC), summing to 54 s.", "BoltzTraP2, band interpolation and Boltzmann transport, 2 runs (16 atoms, 13 bands): 69 s (3,750 irreducible k-points) and 8.5 min (10,008 irreducible k-points) on 32 vCPUs (AMD EPYC).", "Together these used 12 vCPU-hours."]}}